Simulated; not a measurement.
{"material": "amorphous SiO₂/largely crystalline HfO₂ with an oxide layer of 75% Ge and 25% Zr", "family": "dipole layers between amorphous silica and largely crystalline hafnia", "design": {"dopant": "Zr", "codopant": "Ge", "share": 75}, "added_cations_1e14_per_cm2": {"Ge": 5.44, "Zr": 1.81}, "method": "Learned potentials made this structure. NEP89 quenched the two films, and PET-MAD relaxed them, and then, with every mass set to 25 u, melted the middle of the stack at 5000 K, held it at 3200 K for 4.5 ps, cooled it to 1400 K in 9 ps and then to 100 K, and relaxed it. r²SCAN at 500 eV (PAW, Γ point, dipole correction) then relaxed it for up to 12 steps, towards 0.12 eV/Å. Atoms tagged 0 stayed where the potentials put them, and those tagged 2 moved as one body. The undoped stacks' and crystalline oxides' values were calculated beforehand in the DFT code, with the same PAW files. A threshold shift is the vacuum step of a blank, which is the same stack with a layer of HfO₂, less this stack's.", "check_against_measurements": "This method missed its check: for six elements, differences between mean shifts were 0.32 V off, where 0.25 was allowed and predicting no change gives 0.44. That supports a large change's direction, and not its size. The other quantities are unchecked. No measured shift was compared for Ge. No measured shift was compared for Zr.", "limits": "There is no silicon channel, gate metal or fixed charge, and the layer was put at the interface by hand. The potentials have no explicit long-range electrostatics. PET-MAD's energies favour large dipoles more than r²SCAN's do, so it probably exaggerates differences between layers. The slab's free faces can set its gap. The melt's height is fixed by an assumed volume for each oxide, which the added thickness mostly repeats.", "note": "This is one small glass. Its step scatters from glass to glass by 0.6 to 1.2 V, depending on the layer, so only the mean of many is a prediction. A state's shares are as the DFT code divides it among the atoms, and another division would give other shares.", "zero_of_the_shifts": "The blank only adds HfO₂ to HfO₂, which should shift nothing, yet its vacuum step lies 0.26 ± 0.05 V from that of the stack with no layer, for an unknown cause. So the zero of these shifts is unsure by about that much, and those from the blank were mostly more negative than the measured ones. This layer's mean shift is negative from the blank and positive from the stack with no layer, so the calculation doesn't show which way it moves a threshold.", "threshold_shift_of_all_cells_V": {"mean": -0.076, "standard_error": 0.07, "cells": 124, "mean_from_the_stack_with_no_layer": 0.179}, "r2SCAN": {"vacuum_step_hafnia_less_silica_eV": -0.606, "slab_gap_eV": 3.693, "highest_filled_state_shares": {"Si": 0.0, "O": 0.94, "Hf": 0.04, "Ge": 0.0, "Zr": 0.01}, "lowest_empty_state_shares": {"Si": 0.25, "O": 0.61, "Hf": 0.06, "Ge": 0.07, "Zr": 0.0}, "threshold_shift_V": -0.995, "largest_force_left_eV_per_angstrom": 0.103, "dopants": {"Ge": {"effective_coordination_number": 4.11, "oxygen_bond_angstrom": 1.761, "share_of_its_oxygens_on_Si": 0.38, "share_of_its_oxygens_on_Hf": 0.58}, "Zr": {"effective_coordination_number": 5.28, "oxygen_bond_angstrom": 2.06, "share_of_its_oxygens_on_Si": 0.17, "share_of_its_oxygens_on_Hf": 0.83}}, "Si_O_Si_bridges": 41, "oxygens_on_one_Si": 13, "O_O_bonds": 0}, "structure_from_the_learned_potentials": {"cell_angstrom": [10.5, 10.5, 29.0], "elements": "Si Si Si Si O Si O O O O O O O O Si O Si O O O O Si Si O Si O Si Si O Si O Si O O Si O O Si Si O Si O O O Si O Si O O O O O O O O Si O O O Si O O O O O O Si O O O Si O O O O Hf Hf Hf O O Hf O Hf O Hf O O Hf O O Hf Hf O O Hf Hf O O Hf Hf O O O O Hf O O Hf O Hf O O Hf O O O O O O O Hf O O O O Hf Hf O O O O O Hf Hf O O O O O O O O Hf Hf Ge O O Zr Zr O O O Ge O Ge O Ge O Ge O O Ge O O O O O O", "tags": "101101010100101010011001100100000010100100011100110111110010110101011110122222222111122111122121111111221112212121212212111211212211122212122222111111111111111111111111", "positions_angstrom": [[3.609, 4.214, 14.903], [0.029, 0.477, 6.213], [5.604, 1.373, 11.291], [1.529, 0.878, 9.849], [0.359, 4.674, 5.574], [7.168, 2.322, 13.744], [9.82, 3.483, 7.596], [6.88, 1.675, 12.211], [0.684, 6.24, 7.783], [9.981, 8.628, 12.499], [0.181, 1.954, 5.561], [3.672, 9.9, 7.865], [10.137, 7.314, 10.172], [10.15, 7.222, 5.584], [4.578, 3.828, 9.562], [7.643, 7.976, 5.662], [10.334, 6.033, 9.179], [6.54, 6.491, 7.461], [8.519, 3.264, 5.293], [5.598, 10.272, 10.2], [3.91, 6.341, 11.828], [5.299, 6.483, 8.472], [2.772, 0.63, 7.263], [3.759, 4.079, 13.272], [6.917, 9.009, 9.932], [7.267, 3.893, 7.515], [9.726, 9.904, 8.734], [3.13, 4.938, 12.047], [4.418, 3.445, 7.964], [9.18, 8.419, 6.089], [9.658, 9.838, 5.413], [4.358, 3.107, 6.394], [4.987, 6.878, 5.382], [2.139, 1.494, 8.492], [10.244, 3.368, 10.596], [1.559, 10.446, 6.421], [4.614, 8.821, 12.485], [0.732, 6.16, 6.153], [6.57, 6.749, 5.872], [5.818, 8.012, 9.166], [3.713, 6.039, 6.044], [9.44, 8.628, 7.708], [3.912, 6.239, 7.648], [5.364, 2.526, 10.186], [3.937, 9.734, 9.56], [1.602, 5.33, 12.545], [8.556, 4.02, 8.47], [9.779, 0.637, 7.657], [4.43, 1.077, 12.313], [7.68, 8.187, 11.085], [2.232, 6.563, 5.652], [0.737, 2.073, 10.552], [5.398, 5.257, 9.533], [8.817, 6.163, 12.152], [8.778, 3.169, 9.839], [9.205, 7.627, 11.539], [7.074, 5.351, 5.222], [8.817, 5.601, 8.793], [8.291, 1.378, 14.355], [9.993, 3.36, 5.984], [0.434, 4.715, 9.967], [2.662, 0.036, 14.004], [3.708, 4.437, 5.696], [0.497, 10.096, 9.691], [3.584, 1.677, 6.305], [9.926, 3.493, 12.151], [7.146, 3.866, 5.89], [3.337, 4.105, 10.62], [3.5, 8.3, 10.163], [8.16, 9.942, 9.378], [3.479, 7.902, 11.79], [5.812, 2.971, 5.66], [0.46, 10.405, 20.11], [0.681, 6.678, 23.725], [7.684, 6.678, 23.718], [4.184, 0.059, 22.248], [5.933, 2.723, 23.348], [7.683, 0.061, 22.249], [5.933, 4.194, 21.955], [9.436, 6.722, 21.762], [9.432, 2.723, 23.355], [7.209, 2.84, 19.733], [6.108, 9.79, 16.487], [9.809, 9.58, 15.044], [9.278, 9.764, 19.063], [5.934, 6.722, 21.762], [9.434, 4.194, 21.964], [6.069, 4.451, 19.192], [0.774, 2.607, 20.091], [4.196, 5.096, 20.062], [9.28, 7.984, 16.094], [7.684, 5.309, 22.245], [7.679, 3.871, 23.775], [10.488, 8.445, 17.872], [0.684, 5.311, 22.251], [0.982, 9.117, 13.922], [4.487, 0.588, 16.681], [2.396, 7.086, 17.877], [9.22, 1.059, 16.068], [2.146, 1.179, 19.578], [0.779, 5.934, 20.079], [7.499, 3.908, 13.43], [2.43, 1.474, 21.765], [2.432, 9.447, 21.964], [9.398, 2.361, 19.803], [9.43, 4.196, 18.859], [5.135, 2.897, 18.148], [0.681, 0.061, 22.251], [5.935, 1.471, 21.765], [5.965, 7.979, 19.788], [2.43, 6.725, 21.767], [8.271, 8.023, 19.535], [4.183, 5.31, 22.246], [6.794, 1.265, 17.163], [4.185, 6.676, 23.721], [9.361, 6.146, 17.333], [9.432, 9.445, 21.959], [4.184, 3.868, 23.773], [4.169, 0.748, 20.073], [5.934, 9.443, 21.958], [6.013, 1.157, 19.304], [2.264, 10.124, 18.152], [7.631, 5.471, 20.172], [0.683, 1.428, 23.726], [9.927, 4.967, 14.443], [9.381, 6.267, 19.492], [2.433, 2.723, 23.351], [8.251, 9.569, 17.035], [7.682, 9.12, 23.776], [0.68, 9.121, 23.776], [7.826, 0.3, 20.122], [2.287, 2.117, 17.9], [2.791, 6.494, 19.709], [2.432, 7.973, 23.352], [4.184, 9.118, 23.775], [0.683, 3.871, 23.778], [2.16, 4.898, 15.245], [7.683, 1.428, 23.725], [5.979, 9.632, 18.688], [4.182, 1.426, 23.72], [2.433, 4.196, 21.962], [9.433, 1.474, 21.768], [5.934, 7.972, 23.348], [9.432, 7.972, 23.348], [8.792, 4.432, 17.214], [5.693, 10.162, 14.551], [3.655, 2.781, 15.693], [2.393, 0.93, 16.343], [5.958, 6.424, 16.398], [0.603, 1.266, 15.641], [9.5, 1.137, 18.208], [7.54, 7.282, 15.538], [5.313, 2.187, 16.451], [4.03, 7.984, 20.07], [1.011, 5.659, 14.204], [0.552, 7.269, 14.808], [1.742, 8.616, 17.457], [1.941, 9.211, 15.849], [4.317, 10.249, 13.494], [2.113, 8.153, 12.563], [5.059, 8.135, 16.505], [8.981, 4.668, 13.015], [9.103, 3.1, 16.246], [4.756, 5.183, 15.473], [7.028, 4.684, 17.325], [2.932, 0.238, 10.389], [5.962, 2.52, 14.818], [5.808, 6.497, 18.497]]}, "structure_after_r2SCAN": {"cell_angstrom": [10.5, 10.5, 29.0], "elements": "Si Si Si Si O Si O O O O O O O O Si O Si O O O O Si Si O Si O Si Si O Si O Si O O Si O O Si Si O Si O O O Si O Si O O O O O O O O Si O O O Si O O O O O O Si O O O Si O O O O Hf Hf Hf O O Hf O Hf O Hf O O Hf O O Hf Hf O O Hf Hf O O Hf Hf O O O O Hf O O Hf O Hf O O Hf O O O O O O O Hf O O O O Hf Hf O O O O O Hf Hf O O O O O O O O Hf Hf Ge O O Zr Zr O O O Ge O Ge O Ge O Ge O O Ge O O O O O O", "tags": "101101010100101010011001100100000010100100011100110111110010110101011110122222222111122111122121111111221112212121212212111211212211122212122222111111111111111111111111", "positions_angstrom": [[3.579, 3.768, 14.696], [0.029, 0.477, 6.213], [5.666, 1.272, 11.138], [1.549, 0.846, 9.844], [0.359, 4.674, 5.574], [7.288, 2.081, 13.49], [9.82, 3.483, 7.596], [7.025, 1.524, 11.934], [0.684, 6.24, 7.783], [9.953, 8.54, 12.456], [0.181, 1.954, 5.561], [3.672, 9.9, 7.865], [10.163, 7.276, 10.155], [10.15, 7.222, 5.584], [4.603, 3.804, 9.529], [7.643, 7.976, 5.662], [10.346, 5.999, 9.172], [6.54, 6.491, 7.461], [8.519, 3.264, 5.293], [5.61, 10.238, 10.094], [3.862, 6.199, 11.727], [5.299, 6.483, 8.472], [2.772, 0.63, 7.263], [3.735, 3.819, 13.06], [6.928, 8.973, 9.896], [7.267, 3.893, 7.515], [9.726, 9.904, 8.734], [3.104, 4.783, 11.923], [4.418, 3.445, 7.964], [9.18, 8.419, 6.089], [9.658, 9.838, 5.413], [4.358, 3.107, 6.394], [4.987, 6.878, 5.382], [2.139, 1.494, 8.492], [10.247, 3.321, 10.573], [1.559, 10.446, 6.421], [4.702, 8.623, 12.218], [0.732, 6.16, 6.153], [6.57, 6.749, 5.872], [5.81, 8.002, 9.141], [3.713, 6.039, 6.044], [9.44, 8.628, 7.708], [3.912, 6.239, 7.648], [5.38, 2.493, 10.125], [3.927, 9.664, 9.522], [1.59, 5.159, 12.425], [8.556, 4.02, 8.47], [9.779, 0.637, 7.657], [4.582, 0.922, 12.231], [7.682, 8.117, 11.021], [2.232, 6.563, 5.652], [0.748, 2.031, 10.55], [5.414, 5.241, 9.519], [8.779, 6.061, 12.051], [8.774, 3.146, 9.822], [9.19, 7.546, 11.495], [7.074, 5.351, 5.222], [8.817, 5.601, 8.793], [8.462, 1.142, 13.992], [9.993, 3.36, 5.984], [0.435, 4.663, 9.93], [2.922, -0.246, 13.863], [3.708, 4.437, 5.696], [0.512, 10.075, 9.666], [3.584, 1.677, 6.305], [9.926, 3.437, 12.126], [7.146, 3.866, 5.89], [3.293, 4.016, 10.476], [3.46, 8.199, 10.015], [8.161, 9.932, 9.365], [3.46, 7.765, 11.64], [5.812, 2.971, 5.66], [0.443, 9.893, 19.718], [0.701, 6.114, 23.341], [7.704, 6.114, 23.334], [4.204, -0.505, 21.863], [5.953, 2.159, 22.964], [7.703, -0.503, 21.865], [5.953, 3.63, 21.571], [9.455, 6.158, 21.378], [9.452, 2.159, 22.97], [7.231, 2.302, 19.379], [6.202, 9.262, 16.221], [9.772, 9.172, 14.991], [9.262, 9.16, 18.655], [5.954, 6.158, 21.378], [9.454, 3.63, 21.58], [6.111, 3.918, 18.807], [0.737, 2.056, 19.729], [4.242, 4.534, 19.666], [9.301, 7.368, 15.74], [7.704, 4.745, 21.861], [7.699, 3.307, 23.391], [10.558, 7.921, 17.538], [0.704, 4.747, 21.866], [1.02, 9.027, 13.814], [4.553, 0.1, 16.358], [2.46, 6.583, 17.505], [9.47, 0.695, 15.616], [2.134, 0.68, 19.213], [0.811, 5.353, 19.705], [7.496, 3.719, 13.329], [2.45, 0.91, 21.381], [2.452, 8.883, 21.58], [9.384, 1.728, 19.396], [9.426, 3.623, 18.533], [5.16, 2.369, 17.8], [0.701, -0.503, 21.866], [5.955, 0.907, 21.381], [5.99, 7.414, 19.439], [2.449, 6.161, 21.383], [8.287, 7.464, 19.273], [4.203, 4.746, 21.862], [6.88, 0.742, 16.838], [4.205, 6.112, 23.336], [9.359, 5.66, 17.07], [9.452, 8.881, 21.575], [4.204, 3.304, 23.389], [4.171, 0.25, 19.704], [5.954, 8.879, 21.574], [6.018, 0.631, 18.988], [2.348, 9.618, 17.857], [7.638, 4.918, 19.806], [0.702, 0.864, 23.341], [9.888, 4.872, 14.379], [9.398, 5.709, 19.2], [2.453, 2.159, 22.966], [8.12, 8.68, 16.836], [7.702, 8.556, 23.391], [0.7, 8.557, 23.392], [7.886, -0.205, 19.722], [2.212, 1.636, 17.518], [2.812, 5.907, 19.318], [2.452, 7.409, 22.968], [4.204, 8.554, 23.39], [0.703, 3.307, 23.394], [2.117, 4.42, 15.07], [7.703, 0.864, 23.34], [5.957, 9.109, 18.393], [4.202, 0.862, 23.335], [2.453, 3.632, 21.577], [9.452, 0.91, 21.384], [5.953, 7.408, 22.964], [9.452, 7.408, 22.964], [8.883, 3.932, 16.88], [5.955, 9.796, 14.284], [3.713, 2.291, 15.367], [2.53, 0.435, 16.015], [6.082, 5.898, 16.006], [0.804, 0.624, 14.89], [9.547, 0.522, 17.719], [7.673, 6.564, 15.008], [5.414, 1.684, 16.131], [4.063, 7.383, 19.703], [1.053, 5.379, 14.093], [0.654, 7.011, 14.605], [1.797, 8.124, 17.154], [2.081, 8.786, 15.577], [4.539, 10.0, 13.309], [2.102, 8.088, 12.378], [5.18, 7.608, 16.055], [8.926, 4.594, 12.955], [9.487, 2.698, 15.912], [4.728, 4.693, 15.308], [7.113, 4.078, 16.914], [2.942, 0.169, 10.368], [6.063, 2.114, 14.545], [5.911, 5.963, 18.093]]}, "run_times": ["melt and quench of 2 cells with the learned potential PET-MAD, 64 runs (168 atoms): 2,061 to 5,232 s each on 4 vCPUs (AMD EPYC, Intel Xeon).", "r²SCAN relaxation, 128 runs (168 atoms): 105 to 713 s each on 16 vCPUs (AMD EPYC, Intel Xeon).", "HSE06 single point, 3 runs (168 atoms): 410 to 518 s each on 16 vCPUs (AMD EPYC)."]}